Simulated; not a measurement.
{"property": "capture of carriers at a defect's level", "host": "β-Ga₂O₃", "formula": "Ga2O3", "space_group": "C2/m", "defect": "Ca on a site of Ga next to a vacancy of Ga", "symbol": "Ca_Ga–v_Ga", "level": "(-1/-2)", "lies_on": "site 1 of Ga's 2 kinds (4 O at a mean 1.84 Å in the crystal) and site 2 of Ga's 2 kinds (6 O at a mean 2.00 Å in the crystal)", "series": ["Capture at the levels of Ca_Ga–v_Ga in β-Ga₂O₃", "Capture at the (-1/-2) level of Ca_Ga in β-Ga₂O₃, alone and with a neighbouring defect", "Capture at the (-1/-2) level of v_Ga in β-Ga₂O₃, alone and with a neighbouring defect"], "method": "Every value is calculated by DFT, and not measured, in our plane-wave PAW DFT code. Each is under its method's name: the screened hybrid HSE06; DD-r²SCAN, which is r²SCAN with a share of 1/ε∞ = 0.265 of unscreened exact exchange; the middle-range hybrid HISS; or plain r²SCAN, whose gap is too narrow. The cell has 170 sites, on r²SCAN's lattice, with one mean-value k-point and smooth cutoffs centred on 510 eV (HSE06 and HISS) and 540 eV (DD-r²SCAN and r²SCAN). Each charge's start came from a search of many sites, shapes and spins in r²SCAN and HSE06, on an earlier build. HSE06 relaxed those starts. To find two states that a downhill path joins, one charge's structure is then given the other charge and relaxed. Each method relaxed both states at those spins, and followed each along the line through the minima, with closed shells kept unpolarised. Lower electronic states were searched for at both minima's structures, and not at the other points. The points take a looser SCF tolerance than the default, which moved a test's energy by under 0.2 meV. Where the carrier leaves its orbital on the defect, the difference of the two curves is extended as a straight line. Levels have Kumagai and Oba's correction (Phys. Rev. B 89, 195205), and count from that method's own band edges. The ions beyond the cell are added, as a second vibration that a point charge displaces, to the relaxation energies, Huang–Rhys factors, light, barriers and cross-sections. Cross-sections follow Alkauskas, Yan and Van de Walle (Phys. Rev. B 90, 075202), on each method's anharmonic curves. All take HSE06's electron–phonon coupling with the bands within 26 meV of the edge, uncorrected for the cell's charge, and a point charge's Sommerfeld factor at HSE06's harmonic mean mass. That analysis is by our own code. There is no spin–orbit coupling, dispersion term, vibrational entropy or narrowing of the gap by vibrations.", "lab_check": {"result": "This kind missed most of the marks that were set before it was compared with measurements. Only its levels passed. The figures are HSE06's, mostly for Si, Ge and GaN, and no gate oxide or silicon nitride was checked.", "levels": "Passed in HSE06 and DD-r²SCAN, and missed in the other two. 55 of 57 were found, and missed by 0.13 eV on average (10% of the gap), and by up to 0.67. DD-r²SCAN's missed by 0.13, HISS's by 0.18 and r²SCAN's by 0.28. Differences within a host missed by 0.14 eV, which is 90% of their mean size, though those over 0.2 eV had the right sign in 93% of pairs. The only three in oxides (Ga₂O₃ and ZnO) were all about 0.4 eV too shallow (34 to 71% of their depth). HSE06's gaps of GaN and AlN are 8% too narrow, and the other hybrids' 5 to 16% too wide. Oxides' gaps may be further off.", "relaxation_energies": "Missed. 20 were too large by 0.17 eV on average (53% of the measured mean), as an offset and not a factor, and the other hybrids' were larger still. In GaN about 0.07 eV of that comes from how the measured ones are defined. Changes within a host were good to 28%, and those over 0.1 eV had the right sign in 96% of pairs. Ten phonon energies were 37% too low, largely as they leave out the ions beyond the cell.", "light": "Missed. All 16 energies were too low, by 0.45 eV on average (17%; DD-r²SCAN's missed by 12% and HISS's by 11%) and by up to 1.3 in ZnO, though changes over 0.2 eV within a host all had the right sign. Ten widths in GaN were within 11% on average, but their order was unreliable.", "cross_sections": "Missed badly. 30 of 44 got a value. The 16 that release under three times their relaxation energy were off by a median factor of 10, and by up to 10⁵. The other 14 were off by a median factor of about 6,000, and by up to 10¹⁰ or more, nearly all too low, as were all 7 at attractive centres.", "barriers": "Missed. The cross-sections' own had a value for only 11, which missed by 0.02 eV on average, or as much as their size. Of the 16 classical barriers on the curves, 8 were under 0.1 eV, and the rest were 0.12 to 2.3 eV. So a high barrier or a small cross-section here doesn't show that the real capture is slow."}, "known_error": "A random sample, of 69 levels of 25 defects, was repeated in HSE06 in a cell about twice as large, at one k-point. In gaps over 2 eV the levels moved by 0.3% of the gap on average, the relaxation energies by 1.5% of their mean and the barriers by 5% of theirs. In narrower gaps those were 1.3%, 7% and 27%, the last mostly in a few cases. Cross-sections typically moved under twofold, but at worst by over 10⁵ (in Ge). By the later, fuller set of those repeats, about one in nine distances between the minima, and one in seven Huang–Rhys factors, moved by 10% or more. Searching 26 crossings in all coordinates changed their barriers by about 20% of their mean, and lowered 5 by over 0.1 eV. In a small cell, VASP's HSE06 repeated 172 sums of the two relaxation energies to 0.3% of their mean in the wider gaps, and to 0.5% in the narrower. In one more it ended in another electronic state, and was 55% higher. A barrier that rests on an extended curve is rough. Searching 61 defects again, with three times the random moves, found a lower state at 7 of their 183 stable charges (4%).", "definitions": "Q is the mass-weighted distance along the straight line from the higher charge's minimum (x = 0) to the lower's (x = 1). A charge's relaxation energy is its energy at the other's structure above its own minimum. Its phonon energy is from the cell's curvature along Q about that minimum, and its Huang–Rhys factor counts the phonons in its relaxation. A barrier on the curves is the least classical energy at which the two states meet, with the carrier at its band's edge. Tunnelling or a crossing off the line can make a real activation energy far lower, and a repulsive centre's field adds to it. Marcus's is (released − λ)²/4λ, for the mean relaxation energy λ, where the two are within twofold. A capture is inverted if it releases more than the final charge's relaxation energy. Light's energies are vertical ones, between the level and that band's edge. They're given where they lie in the gap and both charges keep the carrier on the defect, and don't show that it glows. A width is at half height, for a Gaussian. It takes one vibration along the line for all those in the cell, and so is narrower than they would give wherever soft and stiff ones both take part. A cross-section is for direct capture by many phonons alone, into one final structure, and is the coefficient over √(3kT/m), with the density-of-states mass. It leaves out capture through excited or hydrogen-like states, other vibrations, Auger capture and light, so a real one can be far larger. The carrier is taken to be in its band, though many oxides trap holes by themselves. A host's atom between the sites, with an empty site beside it, has sometimes just swung aside by about 1 Å, with its bonds whole. A small v is a vacancy.", "notes_with_values_in_HSE06_unless_they_name_another_method": ["In this host HSE06 traps a hole with no defect, about 0.24 eV from its band's edge. So a defect binds one only by as much as its level is deeper than that.", "Some of these results are doubtful; see the notes after them."], "band_gap_eV": {"HSE06": 4.21, "DD-r²SCAN": 5.54, "HISS": 5.39, "r²SCAN": 3.02}, "level_above_valence_band_eV": {"HSE06": 2.5, "DD-r²SCAN": 3.23, "HISS": 3.15, "r²SCAN": 1.54}, "distance_between_the_minima_u½Å": {"HSE06": 3.85, "DD-r²SCAN": 3.73, "HISS": 3.62, "r²SCAN": 3.88}, "longest_move_of_an_atom_Å": {"HSE06": 0.43, "DD-r²SCAN": 0.42, "HISS": 0.4, "r²SCAN": 0.46}, "part_of_each_relaxation_energy_from_ions_beyond_the_cell_eV": 0.3, "states": [{"charge": -1, "net_spin_μB": 1, "structure_in_HSE06": "One Ca lies 0.50 Å from a 6-fold site of Ga, with 7 O at 2.16 to 2.83 Å. A 4-fold site of Ga is empty, 2.84 Å from the Ca. Of the host's other atoms, these have drawn together: O–O from 2.95 to 1.29 Å. Of the host's other atoms, these have drawn apart: Ga–O from 1.94 to 2.88 Å.", "relaxation_energy_eV": {"HSE06": 1.59, "DD-r²SCAN": 1.8, "HISS": 1.88, "r²SCAN": 1.01}, "phonon_energy_meV": {"HSE06": 30, "DD-r²SCAN": 32, "HISS": 33, "r²SCAN": 27}, "Huang_Rhys_factor": {"HSE06": 47.0, "DD-r²SCAN": 51.0, "HISS": 52.0, "r²SCAN": 30.0}}, {"charge": -2, "net_spin_μB": 0, "structure_in_HSE06": "One O lies between the sites, with 1 O at 1.45 Å, 1 Ga at 1.99 Å and 1 Ca at 2.26 Å. One Ca lies 0.71 Å from a 6-fold site of Ga, with 7 O at 2.18 to 2.78 Å. A 4-fold site of Ga is empty, 1.41 Å from the O and 2.61 Å from the Ca. A 3-fold site of O is empty, 1.02 Å from the O and 1.44 Å from the Ca. The two empty sites are 1.83 Å apart. Those two atoms are 2.26 Å apart.", "relaxation_energy_eV": {"HSE06": 1.69, "DD-r²SCAN": 1.77, "HISS": 1.8, "r²SCAN": 1.56}, "phonon_energy_meV": {"HSE06": 29, "DD-r²SCAN": 30, "HISS": 31, "r²SCAN": 28}, "Huang_Rhys_factor": {"HSE06": 52.0, "DD-r²SCAN": 52.0, "HISS": 52.0, "r²SCAN": 49.0}}], "electron_capture": {"reaction": "Ca_Ga–v_Ga(-1) + e⁻ → Ca_Ga–v_Ga(-2)", "centre": "repulsive", "energy_released_eV": {"HSE06": 1.71, "DD-r²SCAN": 2.31, "HISS": 2.24, "r²SCAN": 1.48}, "barrier_on_the_curves_eV": {"HSE06": 0.0, "DD-r²SCAN": 0.05, "HISS": 0.03, "r²SCAN": 0.0}, "Marcus's_barrier_eV": {"HSE06": 0.0, "DD-r²SCAN": 0.04, "HISS": 0.02, "r²SCAN": 0.01}, "emitted_light_eV": {"DD-r²SCAN": 0.55, "HISS": 0.44}, "absorbed_light_that_frees_the_carrier_eV": {"HSE06": 3.3, "DD-r²SCAN": 4.11, "HISS": 4.12, "r²SCAN": 2.49}, "no_cross_section": "No usable electron–phonon coupling was obtained."}, "hole_capture": {"reaction": "Ca_Ga–v_Ga(-2) + h⁺ → Ca_Ga–v_Ga(-1)", "centre": "attractive", "energy_released_eV": {"HSE06": 2.5, "DD-r²SCAN": 3.23, "HISS": 3.15, "r²SCAN": 1.54}, "barrier_rests_on_an_extended_curve_in": "HSE06, DD-r²SCAN, HISS and r²SCAN", "barrier_on_the_curves_eV": {"HSE06": 0.09, "r²SCAN": 0.07}, "Marcus's_barrier_eV": {"HSE06": 0.11, "DD-r²SCAN": 0.29, "HISS": 0.23, "r²SCAN": 0.01}, "emitted_light_eV": {"HSE06": 0.91, "DD-r²SCAN": 1.43, "HISS": 1.27, "r²SCAN": 0.53}, "its_width_at_0_K_eV": {"HISS": 0.62}, "absorbed_light_that_frees_the_carrier_eV": {"HSE06": 4.19, "DD-r²SCAN": 5.0, "HISS": 4.95}, "doubts_on_the_cross_section": "A value over 1.1e-14 cm² passes what s-wave scattering allows at 300 K, so it only shows that the capture is very fast.", "direct_multiphonon_cross_section_at_300_K_cm²": {"HSE06": 4.7e-13, "DD-r²SCAN": 3.4e-15, "HISS": 9.9e-15, "r²SCAN": 1.4e-12}, "its_range_among_the_hybrids_in_decades": 2.1, "in_HSE06": {"coupling_eV_per_u½Å": 0.043, "coupling_taken_at": "Ca_Ga–v_Ga(-1)", "Sommerfeld_factor_at_300_K": 56.0, "coefficient_at_300_K_cm³_per_s": 2.9e-06, "cross_section_cm²": {"150 K": 4.2e-13, "450 K": 5.5e-13}, "its_activation_energy_near_300_K_eV": 0.01}}, "agreement_between_methods": {"the_level_lies": {"in the gap's upper half": "HSE06, DD-r²SCAN, HISS and r²SCAN"}, "the_lower_barrier_on_the_curves_is": {"the electron's": "HSE06, DD-r²SCAN, HISS and r²SCAN"}, "the_electron's_capture_is": {"inverted": "HSE06, DD-r²SCAN and HISS", "not inverted": "r²SCAN"}, "the_hole's_capture_is": {"inverted": "HSE06, DD-r²SCAN, HISS and r²SCAN"}, "range_of_λ_among_the_hybrids_as_percent_of_its_mean": 11}, "atoms_in_HSE06": {"orbital_that_takes_the_carrier": "By Löwdin's projections at x = 0.5 and one k-point, which can make like atoms differ, it has 46% on O2 (mostly p) and 41% on O1 (mostly p), and 1% on the half of the atoms that is furthest from the defect.", "bonds_and_near_distances_that_change_most_Å_from_-1_to_-2": ["Ga3–O1 2.880 → 2.310", "O4–O1 2.738 → 3.091", "O9–Ca1 2.540 → 2.775", "Ga2–O2 2.179 → 1.988", "O2–O1 1.289 → 1.449", "O3–O1 2.904 → 3.062", "O3–Ca1 2.835 → 2.678", "O1–Ga1 1.970 → 1.850", "O2–O4 3.043 → 3.136"], "shortest_distances_between_a_vacancy's_neighbours_Å": ["O–O 1.29 → 1.45 (2.95 in the perfect crystal)", "O–O 2.85 → 2.87 (2.95 in the perfect crystal)", "O–O 2.74 → 3.09 (2.96 in the perfect crystal)", "O–O 2.90 → 3.06 (3.04 in the perfect crystal)", "O–O 3.04 → 3.14 (3.20 in the perfect crystal)", "O–O 3.26 → 3.26 (2.96 in the perfect crystal)"], "columns": "atom | place at x = 0, in Å from the defect's middle | move to x = 1, in Å | moments at x = 0 and 1, in μB | Bader charges likewise", "nearest_atoms": ["Ca1 | 0.06 -0.72 1.22 | 0.02 0.11 -0.19 | 0.01 0.00 | 1.61 1.61", "O1 | -0.45 1.91 -1.03 | -0.38 0.20 0.00 | 0.45 0.00 | -0.36 -0.71", "O2 | 0.05 1.33 0.00 | -0.17 0.07 0.01 | 0.47 0.00 | -0.39 -0.71", "O3 | -1.11 -0.90 -1.35 | 0.00 -0.02 0.01 | 0.00 0.00 | -1.32 -1.32", "O4 | 1.40 0.71 -2.65 | -0.01 0.00 0.00 | 0.01 0.00 | -1.30 -1.30", "O5 | -2.09 -0.80 1.38 | 0.03 0.00 0.02 | 0.00 0.00 | -1.36 -1.35", "O6 | 0.54 -2.64 0.36 | -0.01 0.01 -0.01 | 0.00 0.00 | -1.37 -1.38", "O7 | 2.04 -0.76 2.41 | -0.01 -0.01 -0.03 | 0.00 0.00 | -1.37 -1.37", "O8 | -0.11 0.88 3.06 | -0.01 0.00 -0.03 | 0.00 0.00 | -1.35 -1.35", "O9 | -0.10 -2.43 3.09 | 0.01 -0.02 0.01 | 0.00 0.00 | -1.35 -1.34", "Ga1 | 0.14 3.79 -1.10 | -0.08 -0.06 -0.03 | 0.01 0.00 | 1.97 1.98", "Ga2 | 0.01 2.43 1.88 | -0.06 -0.03 -0.15 | 0.01 0.00 | 2.03 2.02", "Ga3 | -3.19 2.20 -1.88 | 0.18 -0.02 0.09 | 0.01 0.00 | 2.01 2.02"]}, "curves_in_HSE06": {"columns": "x | Q in u½Å | the cell's energy in eV above its own minimum, of Ca_Ga–v_Ga(-1) | of Ca_Ga–v_Ga(-2). Brackets mark a point that the curve leaves out, as one charge's electrons are changing their state there or before it, and a dash one that wasn't obtained.", "points": ["-1.26 | -4.85 | 2.596 | (6.166)", "-0.93 | -3.56 | 1.401 | (4.758)", "-0.61 | -2.35 | 0.604 | 3.504", "-0.30 | -1.16 | 0.146 | 2.348", "0.00 | 0.00 | 0.000 | 1.396", "0.25 | 0.96 | 0.096 | 0.791", "0.50 | 1.92 | 0.378 | 0.355", "0.75 | 2.89 | 0.829 | 0.090", "1.00 | 3.85 | (1.294) | 0.000", "1.31 | 5.05 | (1.634) | 0.152", "1.62 | 6.22 | – | 0.632", "1.89 | 7.27 | – | 1.454", "2.14 | 8.23 | – | 2.676"]}, "host_crystal": {"primitive_cell_Å": ["0.0000 3.0398 0.0000", "-1.3888 0.0000 5.6410", "6.1283 -1.5199 0.0022"], "supercell_matrix": [[-2, -2, -1], [-4, 1, 0], [1, -1, -2]], "nearest_image_Å": 12.6, "means_over_directions_in_r²SCAN": {"optical_permittivity": 3.78, "static_permittivity": 11.0, "mean_longitudinal_optical_phonon_meV": 80}, "masses_of_one_band_and_valley_in_HSE06": {"electron": {"density_of_states": 0.27, "harmonic_mean": 0.27}, "hole": {"density_of_states": 3.7, "harmonic_mean": 3.6}}}, "notes_on_the_results": {"notes_with_values_in_HSE06_unless_they_name_another_method": ["Ca_Ga–v_Ga(-2) is never the lowest charge (a negative U), by at least 0.04 eV: -1 and -3 are equal at 2.45 eV from the valence band's edge.", "In HSE06, DD-r²SCAN and r²SCAN the carrier changes its orbital on the defect between the minima. The curves keep to one orbital, so barriers beyond that change are less sure."]}, "run_times": ["HSE06 relaxation and search for lower electronic states in our DFT code, 3 runs (169 atoms): 22 to 28 s each on one H100.", "HSE06 in our DFT code: both charges' relaxations, the points of both curves, and the searches for lower electronic states (169 atoms): 226 s on one H100.", "HSE06 relaxation of the perfect supercell, and band edges in the primitive cell, in our DFT code (170 atoms): 19 s on one H200.", "HSE06 electron–phonon couplings with the band edges in our DFT code (169 atoms): 126 s on one H100.", "DD-r²SCAN in our DFT code: both charges' relaxations, the points of both curves, and the searches for lower electronic states (169 atoms): 330 s on one H100.", "DD-r²SCAN relaxation of the perfect supercell, and band edges in the primitive cell, in our DFT code (170 atoms): 17 s on one H200.", "HISS in our DFT code: both charges' relaxations, the points of both curves, and the searches for lower electronic states (169 atoms): 302 s on one H100.", "HISS relaxation of the perfect supercell, and band edges in the primitive cell, in our DFT code (170 atoms): 51 s on one H200.", "r²SCAN in our DFT code: both charges' relaxations, the points of both curves, and the searches for lower electronic states (169 atoms): 1,074 s on 32 vCPUs (AMD EPYC 9755).", "r²SCAN relaxation of the perfect supercell, and band edges in the primitive cell, in our DFT code (170 atoms): 20 s on 32 vCPUs (AMD EPYC)."]}